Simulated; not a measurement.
{"series": "CH3NC*, on the clean faces of conductors", "what_changes": "the face", "about": "These values are gathered from the members' own records, and the series may have further members that aren't given here. A pair of members is compared in the methods that have both. The methods disagree on it if two put it in opposite orders, each by more than any stated margin, and it's otherwise too close to tell if one is within that margin. Signs are counted likewise. A percentage is null where the mean size is within the margin. Agreement between methods doesn't show that they're right.", "quantities": [{"quantity": "the energy of 2 CH4(g) + NH3(g) → CH3NC* + 4 H2(g), in eV", "methods_and_checks": ["Plane-wave PAW DFT. rev-vdW-DF2 made the structures and vibrations, from starts that learned potentials proposed, and r²SCAN+rVV10, optB88-vdW and RPBE are single points on those structures. optB88-vdW is close kin to rev-vdW-DF2, so their agreement shows little, and RPBE has no dispersion, so it binds large fragments too weakly. A star marks what is adsorbed. Each fragment is alone in its cell on a clean face, where a film that grows is crowded and rough. Energies are electronic, with no zero-point energy unless they say so. Against 9 binding energies of H, O and small molecules on Ru, Rh and Ir, derived from measurements, the mean absolute error was 0.33 eV (29% of the mean size) in rev-vdW-DF2, 0.49 (43%) in r²SCAN+rVV10, 0.33 (29%) in optB88-vdW and 0.29 (25%) in RPBE. In rev-vdW-DF2, all of them were too strong. RPBE's error is mostly that of NH₃ and two alkanes, which it binds too weakly or not at all. In rev-vdW-DF2, 7 differences between them of over 0.2 eV (0.61 on average) were 25% off, and 100% had the right sign. So rev-vdW-DF2 missed our pass mark (0.2 eV and 25%, with differences under 50% off and 85% right in sign). Trends between faces are barely tested. No measured case had a halogen, a precursor or a large ligand, or was on Mo or a compound."], "members": [{"member": "C49-TiSi₂(021)", "rev-vdW-DF2": 2.36, "r²SCAN+rVV10": 2.79, "optB88-vdW": 2.33, "RPBE": 3.52}, {"member": "C54-TiSi₂(131)", "rev-vdW-DF2": 1.92, "r²SCAN+rVV10": 2.31, "optB88-vdW": 1.86, "RPBE": 2.89}, {"member": "Co(0001)", "rev-vdW-DF2": 2.37, "r²SCAN+rVV10": 2.88, "optB88-vdW": 2.32, "RPBE": 3.26}, {"member": "CoAl(110)", "rev-vdW-DF2": 1.95, "r²SCAN+rVV10": 2.13, "optB88-vdW": 1.96, "RPBE": 2.86}, {"member": "CoSi(100)", "rev-vdW-DF2": 2.31, "r²SCAN+rVV10": 2.62, "optB88-vdW": 2.23, "RPBE": 2.91}, {"member": "CsCl-type RuSi(110)", "rev-vdW-DF2": 2.55, "r²SCAN+rVV10": 2.93, "optB88-vdW": 2.49, "RPBE": 3.17}, {"member": "Cu(111)", "rev-vdW-DF2": 3.18, "r²SCAN+rVV10": 3.43, "optB88-vdW": 3.12, "RPBE": 3.96}, {"member": "Ir(111)", "rev-vdW-DF2": 2.07, "r²SCAN+rVV10": 2.31, "optB88-vdW": 2.0, "RPBE": 2.71}, {"member": "IrAl(110)", "rev-vdW-DF2": 2.14, "r²SCAN+rVV10": 2.4, "optB88-vdW": 2.11, "RPBE": 2.72}, {"member": "MnP-type RhSi(011)", "rev-vdW-DF2": 2.79, "r²SCAN+rVV10": 3.24, "optB88-vdW": 2.72, "RPBE": 3.72}, {"member": "Mo(110)", "rev-vdW-DF2": 1.13, "r²SCAN+rVV10": 1.33, "optB88-vdW": 1.13, "RPBE": 2.22}, {"member": "Mo(111)", "rev-vdW-DF2": 1.41, "r²SCAN+rVV10": 1.65, "optB88-vdW": 1.44, "RPBE": 2.56}, {"member": "Mo(321)", "rev-vdW-DF2": 1.07, "r²SCAN+rVV10": 1.3, "optB88-vdW": 1.09, "RPBE": 2.14}, {"member": "Mo₅Si₃(110)", "rev-vdW-DF2": 2.41, "r²SCAN+rVV10": 2.78, "optB88-vdW": 2.35, "RPBE": 3.32}, {"member": "Ni(111)", "rev-vdW-DF2": 2.19, "r²SCAN+rVV10": 2.66, "optB88-vdW": 2.14, "RPBE": 3.04}, {"member": "Rh(111)", "rev-vdW-DF2": 2.12, "r²SCAN+rVV10": 2.4, "optB88-vdW": 2.09, "RPBE": 2.98}, {"member": "RhAl(110)", "rev-vdW-DF2": 2.45, "r²SCAN+rVV10": 2.75, "optB88-vdW": 2.4, "RPBE": 3.05}, {"member": "Ru(0001)", "rev-vdW-DF2": 1.91, "r²SCAN+rVV10": 2.14, "optB88-vdW": 1.92, "RPBE": 2.93}, {"member": "RuAl(100)", "rev-vdW-DF2": 2.71, "r²SCAN+rVV10": 3.3, "optB88-vdW": 2.6, "RPBE": 3.59}, {"member": "RuAl(110)", "rev-vdW-DF2": 1.88, "r²SCAN+rVV10": 2.13, "optB88-vdW": 1.89, "RPBE": 2.73}, {"member": "ScSi(010)", "rev-vdW-DF2": 2.16, "r²SCAN+rVV10": 2.53, "optB88-vdW": 2.03, "RPBE": 3.1}, {"member": "β-Mo₂N(001)", "rev-vdW-DF2": 1.49, "r²SCAN+rVV10": 1.85, "optB88-vdW": 1.52, "RPBE": 2.63}, {"member": "γ-TiAl(110)", "rev-vdW-DF2": 1.84, "r²SCAN+rVV10": 2.2, "optB88-vdW": 1.76, "RPBE": 2.95}, {"member": "δ-Ni₂Si(100)", "rev-vdW-DF2": 2.43, "r²SCAN+rVV10": 2.67, "optB88-vdW": 2.4, "RPBE": 3.26}], "agreement": {"margin": 0.05, "all methods but RPBE": {"on_each_member's_sign": {"agree": 24, "disagree": 0}, "on_each_pair's_order": {"agree": 240, "disagree": 11, "too_close_to_tell": 25}}, "all methods": {"on_each_member's_sign": {"agree": 24, "disagree": 0}, "on_each_pair's_order": {"agree": 217, "disagree": 32, "too_close_to_tell": 27}}, "r²SCAN+rVV10 against rev-vdW-DF2": {"on_each_member's_sign": {"agree": 24, "disagree": 0}, "on_each_pair's_order": {"agree": 243, "disagree": 6, "too_close_to_tell": 27}, "mean_difference": 0.329, "mean_absolute_difference_as_percent_of_the_mean_size": 15.5, "mean_absolute_difference_in_changes_between_members_as_percent_of_their_mean_size": 21.3}, "optB88-vdW against rev-vdW-DF2": {"on_each_member's_sign": {"agree": 24, "disagree": 0}, "on_each_pair's_order": {"agree": 253, "disagree": 0, "too_close_to_tell": 23}, "mean_difference": -0.0392, "mean_absolute_difference_as_percent_of_the_mean_size": 2.3, "mean_absolute_difference_in_changes_between_members_as_percent_of_their_mean_size": 8.7}, "RPBE against rev-vdW-DF2": {"on_each_member's_sign": {"agree": 24, "disagree": 0}, "on_each_pair's_order": {"agree": 224, "disagree": 20, "too_close_to_tell": 32}, "mean_difference": 0.891, "mean_absolute_difference_as_percent_of_the_mean_size": 42.1, "mean_absolute_difference_in_changes_between_members_as_percent_of_their_mean_size": 37.3}}}]}